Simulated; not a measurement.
{"formula": "CeH2CP2O6", "space_group": "C2/m", "property": "lattice thermal conductivity", "of": {"temperature_K": 300}, "method": {"name": "the phonons' Boltzmann equation with three-phonon, four-phonon and isotope scattering, and wave-like tunnelling between branches, on forces from r²SCAN+U", "program": "The DFT code, phono3py 4.13 and FourPhonon 1.3, with our own scripts for the force constants", "known_error": "In our test of r²SCAN near 300 K on 44 crystals that are bonded in three dimensions, it lay typically 13% above single crystals' measured values and 50% above polycrystals', and one in ten was off by a factor of 2. None of those was a metal or a magnet, or held hydrogen."}, "notes": ["The crystal is taken as perfectly ordered, and any mixing of its elements on one kind of site, as in a solid solution, would usually lower the conductivity, and greatly if their masses differ widely.", "The conductivity is a mean over directions, for the perfect lattice as it is at 0 K, whether or not that survives to this temperature.", "The force constants were fitted to the forces in 70 randomly displaced supercells, with Born charges found by perturbation theory with r²SCAN+U.", "The strongest bonds set the cubic forces' share, which says little of a loosely held atom.", "The carriers' medians are weighted by the heat that each mode carries, and that of the free path needn't be the product of the other two. These medians follow whichever modes still carry the heat, so more scattering can raise them.", "Branches are counted from the lowest at each wavevector.", "The phonons' mesh has 270 wavevectors, and a listed mode's share of the heat is that of all its equivalent wavevectors together. The modes nearest Γ also stand for the longer waves that the mesh misses, so their shares, and those of the lowest frequencies, depend on the mesh.", "Tunnelling between branches is in the conductivity, and is left out of the shares of the heat and of the medians.", "Hydrogen's zero-point motion is large, and its effect on the force constants is left out. In our test, r²SCAN gave LiH 1.5 times its measured conductivity, and NaH 3 times a pressed pellet's.", "An element's sites are numbered in the order in which the structure lists them.", "Wavevectors q are in the reciprocal axes of the conventional cell. After ≡ comes the shortest equivalent one.", "The remaining notes are on the crystal's structure and ground state.", "In our tests on UO₂, CeO₂ and CeF₃, the gap in r²SCAN+U was about 1 to 3 eV too narrow (against the measured gaps in Chen and Kaltsoyannis, J. Phys. Chem. C 126, 11426, 2022; Lukens et al., Chemical Science, 2023; and Itoh et al., Journal of Luminescence, 2009)."], "values": {"conductivity_W_per_m_K": 4.3, "conductivity_by_axis_W_per_m_K": {"a": 3.5, "b": 4.7, "c": 4.6}, "principal_conductivities_W_per_m_K": [3.5, 4.7, 4.8], "isotopically_pure_conductivity_W_per_m_K": 4.3, "conductivity_in_100_nm_grains_W_per_m_K": 3.0, "conductivity_by_axis_within_one_100_nm_grain_W_per_m_K": {"a": 2.6, "b": 2.9, "c": 3.2}, "frequency_below_which_heat_is_carried_in_100_nm_grains_cm-1": {"50%": 61, "90%": 188}, "percent_of_heat_by_the_lowest_three_branches_in_100_nm_grains": 72, "lattice_thermal_diffusivity_mm2_per_s": 2.2, "isochoric_heat_capacity_MJ_per_m3_K": 2.01, "heat_carriers": {"median_free_path_nm": 42, "median_speed_km_per_s": 2.9, "median_lifetime_ps": 13, "percent_of_heat_capacity_that_carries_half_the_heat": 0.75}, "frequency_below_which_heat_is_carried_cm-1": {"50%": 54, "90%": 141}, "percent_of_heat_by_frequency_cm-1": {"0 to 50": 47, "50 to 100": 39, "100 to 150": 5, "150 to 200": 3, "200 to 250": 1, "250 to 300": 1, "over 300": 4}, "percent_of_heat_by_branch": {"1": 26, "2": 28, "3": 27, "4": 4, "5": 2, "6": 1, "7 to 72": 12}, "modes_that_carry_the_most_heat": [{"branch": 3, "at": "q = (0, 1/3, 0)", "equivalent_wavevectors": 2, "frequency_cm-1": 50, "speed_km_per_s": 5.9, "lifetime_ps": 36, "percent_of_heat": 6.6}, {"branch": 3, "at": "q = (0, 0, 1/9)", "equivalent_wavevectors": 2, "frequency_cm-1": 36, "speed_km_per_s": 4.7, "lifetime_ps": 36, "percent_of_heat": 3.5}, {"branch": 3, "at": "q = (0, 1/3, 1/9)", "equivalent_wavevectors": 4, "frequency_cm-1": 58, "speed_km_per_s": 4.9, "lifetime_ps": 15, "percent_of_heat": 3.0}, {"branch": 2, "at": "q = (0, 1/3, 1/9)", "equivalent_wavevectors": 4, "frequency_cm-1": 34, "speed_km_per_s": 3.0, "lifetime_ps": 39, "percent_of_heat": 3.0}, {"branch": 2, "at": "q = (0, 1/3, 0)", "equivalent_wavevectors": 2, "frequency_cm-1": 25, "speed_km_per_s": 3.0, "lifetime_ps": 52, "percent_of_heat": 2.4}, {"branch": 3, "at": "q = (1/5, 1/3, −1/9)", "equivalent_wavevectors": 4, "frequency_cm-1": 56, "speed_km_per_s": 4.4, "lifetime_ps": 14, "percent_of_heat": 2.4}, {"branch": 1, "at": "q = (1/5, 0, 0)", "equivalent_wavevectors": 2, "frequency_cm-1": 24, "speed_km_per_s": 2.9, "lifetime_ps": 48, "percent_of_heat": 2.1}, {"branch": 1, "at": "q = (0, 0, 1/9)", "equivalent_wavevectors": 2, "frequency_cm-1": 22, "speed_km_per_s": 3.0, "lifetime_ps": 51, "percent_of_heat": 2.1}], "heat_capacity_weighted_anharmonic_linewidth_percent_of_frequency": 2.3, "cubic_forces_at_classical_thermal_displacements_percent_of_harmonic": 14, "four_phonon_percent_of_heat_carrying_phonons_scattering": 10, "tunnelling_percent_of_conductivity": 8}, "structure": {"cell": {"a": 8.391, "b": 13.757, "c": 5.347, "beta": 113.01}, "sites": [["Ce", "4g", 0, 0.233, 0], ["H", "4i", 0.0916, 0, 0.7566], ["H", "4i", 0.3102, 0, 0.982], ["C", "4i", 0.2244, 0, 0.7662], ["P", "8j", 0.2471, 0.3849, 0.369], ["O", "8j", 0.055, 0.362, 0.2903], ["O", "8j", 0.1449, 0.1192, 0.3266], ["O", "8j", 0.1966, 0.1925, 0.7909]], "relaxed_in": "r²SCAN+U (U = 1 eV on Ce)", "starting_structure": "a calculated one from the Materials Project"}, "ground_state": {"method": "r²SCAN+U", "program": "dft", "energy_above_hull_meV_per_atom": 124, "magnetic_order": "none"}, "notes_on_the_results": {"notes": ["The direction of the lowest principal value lies 4° from a.", "The conductivity would be 11% higher without four-phonon scattering, and unchanged in the relaxation-time approximation.", "Our own correction for the longest sound waves, which phono3py's mesh samples poorly, gives 17% of the conductivity.", "The grains' walls are taken to scatter every phonon. The conductivity in grains includes 0.35 W/(m K) of tunnelling, which was calculated again with the walls' scattering added to the modes' widths. The values by axis within one grain include tunnelling.", "Tunnelling isn't calculated again for the mean values without four-phonon scattering and with one isotope of each element, but is held at 0.35 W/(m K).", "By the fitted force constants, the lowest optical mode at Γ is 88 cm⁻¹, with 43% of its kinetic energy on O (25% on O1 and 11% on O3), 30% on Ce and 23% on P; and the lowest mode of the waves that double the cell, at the zone-boundary point q = (1, 0, 0) ≡ (0, 1, 0), is 35 cm⁻¹, moving the atoms mostly along a, with 56% of its kinetic energy on Ce, 32% on O (12% on O2 and 10% on O1) and 12% on P. Under 40 cm⁻¹ the fit can be off by tens of cm⁻¹, and can hide a weak instability. A mode can be low because its atoms are heavy, so these shares needn't show which atom is held most loosely.", "A separate calculation of its harmonic spectrum, by frozen waves, found no imaginary mode at its own wavevectors."]}, "run_times": {"this_property": ["Drawing of randomly displaced supercells: 2 s on 4 vCPUs (Intel Xeon).", "r²SCAN+U single point, 74 runs: from 24 s (72 atoms, 6 k-points) to 3.0 min (120 atoms, 9 k-points) on 16 vCPUs (AMD EPYC), summing to 98 min.", "r²SCAN+U DFPT permittivity and Born charges with their ground state (24 atoms, 63 k-points, 128-point k-mesh for the field's response in a reduced basis): 4.3 min on 16 vCPUs (AMD EPYC).", "phono3py and FourPhonon, phonon Boltzmann transport with three-phonon scattering and randomly sampled four-phonon processes, after a fit of force constants to given forces (24 atoms, 270 three-phonon q-points): 8.1 min on 16 vCPUs (AMD EPYC).", "Together these used 30 vCPU-hours."]}}